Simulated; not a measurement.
{"material": "Pm-3m YPd₃(100) on Pnma PtSi(011)", "family": "joints between two conductors", "design": {"substrate": "PtSi", "film": "YPd3", "fit": 1}, "method": "One abrupt interface between two stoichiometric slabs in vacuum, at 0 K, with the film strained to the substrate. Indices are on the axes of each space group's standard setting. Each crystal was relaxed beforehand in r²SCAN+rVV10 in VASP. The learned potential PET-MAD ranked its faces and endings, and with D3 chose the arrangement, and but for magnetic metals and some other magnets set the film's thinning and inner displacements and each slab's far face, which DFT holds as they are. r²SCAN+rVV10 in our DFT code (PAW, 480 eV, dipole correction) relaxed up to 6 Å on each side of the interface, and the same atoms of each slab alone, for up to three pairs of endings. The values are those of the pair with the highest work of separation less the cost of its two cuts, which is the potential's less what the bare slabs gain in DFT.", "check_against_measurements": {"summary": "The works were compared with published values for 30 pairs. The 6 pairs of solid elements, whose values rest on estimated surface energies, were 0.27 J/m² off (root mean square), but the 24 of a metal on a carbide, nitride or boride, mostly measured as liquid drops and then raised by 28% (the median by which the solid metals' calculated surface energies exceed their liquids' measured surface tensions), were 1.3 J/m² too high on average, and their differences hardly beat predicting none (1.15 against 1.26 J/m²). The work functions of 41 faces, nearly all of elements, were 0.31 eV off, and 0.11 eV too low on average. Works between other compounds, and the distance, are unchecked. About a fifth of the library was added after this comparison: most of its magnets, ordered alloys and semimetals, every crystal of over 24 atoms, and those with Pr, Nd or a noble gas.", "properties": {"work of separation": {"bar": "missed, with an error in a change of 1.18 J/m², against a bar of 0.45 and 1.44 for predicting no change", "least_change_taken_as_resolved": "1.45 J/m²"}, "contact potential": {"bar": "missed, with an error in a change of 0.41 eV, against a bar of 0.30 and 0.82 for predicting no change", "least_change_taken_as_resolved": "0.45 eV"}}}, "warnings": ["Nothing tests how far the two crystals would react in time, or whether this interface could be grown. Other faces, endings or oxygen contents can give very different values."], "substrate": {"formula": "PtSi", "space_group": "Pnma", "lattice_lengths_A": [5.611, 3.606, 5.932], "face": "(011)", "cells_in_the_ending": 1, "outer_planes_before_relaxing": "Si₂, Pt₂ at 0.9 Å, Pt₂ at 1.2 Å, Si₂ at 2.1 Å", "on_the_relaxed_bare_face": "each element's outermost atom lies at a depth of 0.0 Å for Si and 1.0 Å for Pt", "bare_work_function_eV": 5.03}, "film": {"formula": "YPd3", "space_group": "Pm-3m", "lattice_lengths_A": [4.083, 4.083, 4.083], "face": "(100)", "cells_in_the_ending": 1, "outer_planes_before_relaxing": "Pd₂, YPd at 2.0 Å", "on_the_relaxed_bare_face": "each element's outermost atom lies at a depth of 0.0 Å for Pd and 1.9 Å for Y", "note": "The lattice lengths are the unstrained crystal's, and the bare levels the strained film's.", "bare_work_function_eV": 4.78}, "fit": "7 cells of YPd₃(100) on 3 of PtSi(011), with [021] along [11-1], in 116.8 Å² and 180 atoms; the film is strained by +2.5% and −2.3% in the plane and +0.0% along its normal", "values": {"work_of_separation_J_per_m2": 3.51, "shortest_distance_across_A": 2.27, "contact_potential_eV": -0.25}, "standard_errors": {}, "definitions": {"work_of_separation_J_per_m2": "The energy to part the interface into two relaxed slabs, with the film still strained.", "shortest_distance_across_A": "The shortest distance between an atom of the substrate and one of the film.", "contact_potential_eV": "The film's work function less the substrate's, on the bare faces that join."}, "search": ["the learned potential PET-MAD, with D3's dispersion, relaxed 32 placings of 2 pairs of endings, and has a work of separation of 3.63 J/m² for this one", "PtSi ends, before relaxing and in one cell of its face, in Si₂, Pt₂ at 0.9 Å, Pt₂ at 1.2 Å, Si₂ at 2.1 Å", "YPd₃ ends, before relaxing and in one cell of its face, in Pd₂, YPd at 2.0 Å"], "other_endings": ["in the same DFT with YPd₃ ending in YPd, Pd₂ at 2.0 Å, which ranks 0.78 J/m² behind: contact potential −1.38 eV and work of separation 2.74 J/m², with a bare work function of 3.66 eV for YPd₃ and Pd–Si nearest across (its joined cell's furthest atom, of Si, moved 0.50 Å)"], "bonding": "shortest distance across 2.27 Å (Pd–Si, the film's atom first); contacts within 1.17 times their covalent radii and 0.7 Å of both atoms' shortest: Pd–Si 18.0 per nm² at 2.27–2.78 Å, Pd–Pt 13.7 per nm² at 2.70–3.09 Å", "structure": {"cell_A": [[5.611, 6.942, 0.0], [-11.221, 6.942, 0.0], [0.0, 0.0, 35.84]], "symbols": "Si Si Pt Pt Pt Pt Si Si Si Si Pt Pt Pt Pt Si Si Si Si Pt Pt Pt Pt Si Si Si Si Pt Pt Pt Pt Si Si Si Si Pt Pt Pt Pt Si Si Si Si Pt Pt Pt Pt Si Si Si Si Pt Pt Pt Pt Si Si Si Si Pt Pt Pt Pt Si Si Si Si Pt Pt Pt Pt Si Si Si Si Pt Pt Pt Pt Si Si Si Si Pt Pt Pt Pt Si Si Si Si Pt Pt Pt Pt Si Si Y Pd Pd Pd Y Pd Pd Pd Y Pd Pd Pd Y Pd Pd Pd Y Pd Pd Pd Y Pd Pd Pd Y Pd Pd Pd Y Pd Pd Pd Y Pd Pd Pd Y Pd Pd Pd Y Pd Pd Pd Y Pd Pd Pd Y Pd Pd Pd Y Pd Pd Pd Y Pd Pd Pd Y Pd Pd Pd Y Pd Pd Pd Y Pd Pd Pd Y Pd Pd Pd Y Pd Pd Pd Y Pd Pd Pd", "substrate_atoms": 96, "positions_from_the_learned_potential_A": [[-0.97, 9.99, 6.53], [-7.45, 6.52, 6.53], [-2.81, 8.59, 7.34], [-5.61, 5.12, 7.34], [-2.77, 11.45, 7.57], [-5.66, 7.98, 7.58], [-4.6, 10.03, 8.3], [-9.44, 6.56, 8.31], [-6.64, 4.79, 9.46], [-1.77, 8.26, 9.46], [-2.81, 10.31, 10.33], [-5.61, 6.84, 10.33], [-8.44, 6.26, 10.59], [-5.59, 9.73, 10.59], [-4.62, 11.78, 11.46], [-3.8, 8.31, 11.46], [-6.59, 6.59, 12.53], [-1.8, 10.04, 12.51], [-2.78, 12.11, 13.33], [-0.01, 8.63, 13.33], [-2.82, 8.04, 13.63], [-5.59, 11.53, 13.65], [-10.19, 6.66, 14.45], [-3.83, 10.12, 14.51], [-1.05, 8.29, 15.54], [-7.37, 4.89, 15.56], [-2.88, 6.89, 16.39], [0.01, 10.36, 16.3], [-2.7, 9.8, 16.55], [-5.59, 13.24, 16.53], [-4.36, 8.47, 17.67], [-3.54, 12.04, 17.59], [-6.58, 9.99, 6.53], [3.78, 6.52, 6.53], [-8.42, 8.59, 7.34], [-5.61, 12.06, 7.34], [2.85, 4.51, 7.57], [-0.05, 1.03, 7.58], [1.01, 3.09, 8.3], [1.79, 6.56, 8.31], [-6.64, 11.73, 9.46], [-7.38, 8.26, 9.46], [-8.42, 10.31, 10.33], [-5.61, 13.78, 10.33], [2.78, 6.26, 10.59], [0.02, 2.78, 10.59], [0.99, 4.84, 11.46], [-9.41, 8.31, 11.46], [4.61, 6.57, 12.53], [-7.41, 10.04, 12.53], [2.85, 5.13, 13.42], [-5.62, 8.66, 13.4], [-8.4, 8.05, 13.61], [0.04, 4.57, 13.65], [1.04, 6.63, 14.44], [1.79, 3.14, 14.63], [-6.54, 8.4, 15.69], [3.83, 4.8, 15.72], [-8.42, 6.95, 16.25], [-5.46, 10.43, 16.4], [-8.34, 9.75, 16.75], [-0.07, 6.26, 16.48], [0.97, 1.34, 17.6], [1.78, 5.03, 17.63], [-0.97, 3.05, 6.53], [-1.84, 6.52, 6.53], [2.8, 8.59, 7.34], [-0.0, 5.12, 7.34], [-2.77, 4.51, 7.57], [-0.05, 7.98, 7.58], [-4.6, 3.09, 8.3], [-3.83, 6.56, 8.31], [-1.03, 4.79, 9.46], [-1.77, 1.32, 9.46], [-2.81, 3.37, 10.33], [-0.0, 6.84, 10.33], [-2.83, 6.26, 10.59], [0.02, 9.73, 10.59], [-4.62, 4.84, 11.46], [1.81, 8.31, 11.46], [-1.01, 6.54, 12.53], [-1.79, 3.1, 12.53], [-2.78, 5.13, 13.42], [0.0, 1.71, 13.4], [2.82, 8.04, 13.62], [-5.59, 4.57, 13.63], [-4.59, 6.64, 14.52], [-3.83, 3.13, 14.52], [-1.01, 1.4, 15.68], [-1.89, 4.76, 15.73], [2.73, 6.87, 16.28], [0.03, 3.45, 16.47], [-2.88, 2.72, 16.65], [-5.65, 6.33, 16.61], [0.7, 8.27, 17.54], [-3.99, 4.81, 17.57], [-10.25, 8.12, 29.31], [4.17, 6.63, 29.07], [-1.03, 1.67, 27.22], [-5.04, 13.08, 27.23], [-10.25, 8.12, 25.16], [4.17, 6.63, 25.17], [-1.03, 1.66, 23.15], [-5.05, 13.06, 23.13], [-10.29, 8.09, 21.13], [4.16, 6.65, 21.09], [-1.03, 1.59, 18.85], [-5.05, 12.97, 19.18], [-3.04, 2.17, 29.31], [0.17, 7.62, 29.07], [0.57, 9.61, 27.22], [2.17, 7.13, 27.23], [-3.04, 2.17, 25.16], [0.17, 7.62, 25.17], [0.57, 9.62, 23.13], [2.17, 7.16, 23.13], [-2.99, 2.22, 21.12], [0.21, 7.7, 21.05], [0.63, 9.97, 19.07], [2.19, 7.21, 19.0], [-1.44, 10.11, 29.31], [-3.84, 8.62, 29.07], [-3.44, 10.6, 27.22], [-1.84, 8.12, 27.23], [-1.44, 10.1, 25.16], [-3.84, 8.61, 25.17], [-3.45, 10.58, 23.13], [-1.83, 8.14, 23.13], [-1.44, 10.1, 21.05], [-3.88, 8.54, 21.17], [-3.56, 10.34, 19.15], [-1.54, 8.12, 18.75], [-5.44, 11.1, 29.31], [-7.85, 9.61, 29.07], [-7.45, 11.59, 27.22], [-5.84, 9.11, 27.23], [-5.45, 11.09, 25.16], [-7.85, 9.61, 25.17], [-7.46, 11.59, 23.15], [-5.87, 9.07, 23.14], [-5.52, 11.02, 21.16], [-7.92, 9.58, 21.12], [3.77, 4.74, 18.88], [-6.14, 9.18, 18.97], [1.77, 5.15, 29.31], [-0.64, 3.66, 29.07], [-0.23, 5.64, 27.22], [1.37, 3.16, 27.23], [1.77, 5.14, 25.16], [-0.63, 3.66, 25.17], [-0.22, 5.67, 23.14], [1.38, 3.16, 23.15], [1.81, 5.18, 21.13], [-0.57, 3.67, 21.18], [-0.14, 5.6, 19.11], [1.32, 3.18, 19.1], [-2.24, 6.14, 29.31], [-4.64, 4.65, 29.07], [-4.24, 6.63, 27.22], [-2.64, 4.15, 27.23], [-2.24, 6.13, 25.16], [-4.64, 4.65, 25.17], [-4.25, 6.64, 23.16], [-2.62, 4.17, 23.15], [-2.17, 6.2, 21.11], [-4.6, 4.72, 21.2], [-4.2, 6.6, 19.09], [-2.39, 4.13, 19.12], [-6.25, 7.13, 29.31], [-8.65, 5.64, 29.07], [-8.25, 7.62, 27.22], [-6.64, 5.14, 27.23], [-6.25, 7.13, 25.16], [-8.65, 5.64, 25.17], [-8.26, 7.6, 23.13], [-6.65, 5.13, 23.12], [-6.32, 7.08, 21.05], [-8.68, 5.58, 21.11], [-8.37, 7.62, 18.97], [-6.95, 5.15, 18.82]], "relaxed_positions_A": [[-0.97, 9.99, 6.53], [-7.45, 6.52, 6.53], [-2.81, 8.59, 7.34], [-5.61, 5.12, 7.34], [-2.77, 11.45, 7.57], [-5.66, 7.98, 7.58], [-4.6, 10.03, 8.3], [-9.44, 6.56, 8.31], [-6.64, 4.79, 9.46], [-1.77, 8.26, 9.46], [-2.81, 10.31, 10.33], [-5.61, 6.84, 10.33], [-8.44, 6.26, 10.59], [-5.59, 9.73, 10.59], [-4.62, 11.78, 11.46], [-3.8, 8.31, 11.46], [-6.6, 6.61, 12.53], [-1.81, 10.06, 12.52], [-2.77, 12.14, 13.35], [-0.02, 8.64, 13.32], [-2.83, 8.06, 13.65], [-5.58, 11.54, 13.65], [-10.19, 6.67, 14.48], [-3.83, 10.13, 14.54], [-1.06, 8.34, 15.58], [-7.39, 4.94, 15.6], [-2.87, 6.96, 16.41], [0.0, 10.41, 16.34], [-2.7, 9.87, 16.58], [-5.57, 13.28, 16.56], [-4.38, 8.53, 17.68], [-3.36, 12.2, 17.78], [-6.58, 9.99, 6.53], [3.78, 6.52, 6.53], [-8.42, 8.59, 7.34], [-5.61, 12.06, 7.34], [2.85, 4.51, 7.57], [-0.05, 1.03, 7.58], [1.01, 3.09, 8.3], [1.79, 6.56, 8.31], [-6.64, 11.73, 9.46], [-7.38, 8.26, 9.46], [-8.42, 10.31, 10.33], [-5.61, 13.78, 10.33], [2.78, 6.26, 10.59], [0.02, 2.78, 10.59], [0.99, 4.84, 11.46], [-9.41, 8.31, 11.46], [4.62, 6.6, 12.54], [-7.41, 10.07, 12.54], [2.85, 5.16, 13.43], [-5.63, 8.66, 13.4], [-8.43, 8.09, 13.62], [0.04, 4.58, 13.64], [1.04, 6.64, 14.45], [1.77, 3.17, 14.64], [-6.53, 8.45, 15.73], [3.84, 4.86, 15.75], [-8.41, 7.02, 16.25], [-5.47, 10.46, 16.39], [-8.37, 9.81, 16.74], [-0.07, 6.28, 16.47], [1.0, 1.36, 17.64], [1.77, 5.05, 17.67], [-0.97, 3.05, 6.53], [-1.84, 6.52, 6.53], [2.8, 8.59, 7.34], [-0.0, 5.12, 7.34], [-2.77, 4.51, 7.57], [-0.05, 7.98, 7.58], [-4.6, 3.09, 8.3], [-3.83, 6.56, 8.31], [-1.03, 4.79, 9.46], [-1.77, 1.32, 9.46], [-2.81, 3.37, 10.33], [-0.0, 6.84, 10.33], [-2.83, 6.26, 10.59], [0.02, 9.73, 10.59], [-4.62, 4.84, 11.46], [1.81, 8.31, 11.46], [-1.03, 6.57, 12.53], [-1.79, 3.13, 12.54], [-2.78, 5.16, 13.45], [-0.02, 1.72, 13.41], [2.81, 8.07, 13.63], [-5.59, 4.59, 13.63], [-4.58, 6.65, 14.55], [-3.85, 3.16, 14.54], [-1.02, 1.42, 15.72], [-1.93, 4.81, 15.82], [2.72, 6.91, 16.3], [0.01, 3.47, 16.48], [-2.9, 2.76, 16.65], [-5.65, 6.37, 16.61], [0.72, 8.25, 17.54], [-4.11, 4.79, 17.73], [-10.24, 8.13, 29.33], [4.18, 6.64, 29.09], [-1.03, 1.68, 27.24], [-5.03, 13.09, 27.25], [-10.25, 8.13, 25.17], [4.18, 6.64, 25.18], [-1.02, 1.68, 23.17], [-5.04, 13.07, 23.15], [-10.28, 8.1, 21.14], [4.17, 6.66, 21.12], [-1.02, 1.63, 18.88], [-5.08, 12.99, 19.2], [-3.03, 2.18, 29.33], [0.17, 7.63, 29.09], [0.58, 9.62, 27.24], [2.18, 7.14, 27.25], [-3.03, 2.18, 25.17], [0.18, 7.63, 25.18], [0.58, 9.63, 23.13], [2.18, 7.16, 23.15], [-2.98, 2.23, 21.15], [0.22, 7.69, 21.08], [0.64, 9.89, 19.11], [2.21, 7.21, 19.03], [-1.43, 10.12, 29.33], [-3.83, 8.63, 29.09], [-3.43, 10.61, 27.24], [-1.83, 8.13, 27.25], [-1.43, 10.11, 25.17], [-3.83, 8.63, 25.18], [-3.44, 10.6, 23.14], [-1.81, 8.14, 23.15], [-1.43, 10.09, 21.09], [-3.85, 8.57, 21.21], [-3.56, 10.36, 19.17], [-1.57, 8.1, 18.84], [-5.44, 11.11, 29.33], [-7.84, 9.62, 29.09], [-7.44, 11.6, 27.24], [-5.83, 9.12, 27.25], [-5.44, 11.1, 25.17], [-7.84, 9.62, 25.18], [-7.45, 11.6, 23.16], [-5.87, 9.1, 23.16], [-5.51, 11.04, 21.17], [-7.9, 9.59, 21.12], [3.76, 4.77, 18.93], [-6.19, 9.26, 18.94], [1.78, 5.16, 29.33], [-0.63, 3.67, 29.09], [-0.22, 5.65, 27.24], [1.38, 3.17, 27.25], [1.78, 5.15, 25.17], [-0.63, 3.67, 25.18], [-0.21, 5.68, 23.15], [1.38, 3.17, 23.17], [1.82, 5.19, 21.15], [-0.57, 3.68, 21.17], [-0.14, 5.63, 19.12], [1.35, 3.19, 19.12], [-2.23, 6.15, 29.33], [-4.63, 4.66, 29.09], [-4.23, 6.64, 27.24], [-2.63, 4.16, 27.25], [-2.23, 6.15, 25.17], [-4.63, 4.66, 25.18], [-4.24, 6.64, 23.16], [-2.61, 4.18, 23.16], [-2.17, 6.2, 21.14], [-4.61, 4.73, 21.17], [-4.17, 6.68, 19.1], [-2.37, 4.13, 19.11], [-6.24, 7.14, 29.33], [-8.64, 5.65, 29.09], [-8.24, 7.63, 27.24], [-6.64, 5.15, 27.25], [-6.24, 7.14, 25.17], [-8.64, 5.65, 25.18], [-8.25, 7.61, 23.14], [-6.64, 5.15, 23.13], [-6.29, 7.13, 21.08], [-8.66, 5.59, 21.13], [-8.34, 7.56, 19.0], [-6.8, 5.15, 18.94]], "largest_force_eV_per_A": 0.034}, "run_times": ["structure search with the learned potential PET-MAD and D3 (180 atoms): 241 s on 16 vCPUs (Intel Xeon).", "r²SCAN+rVV10 relaxation of a slab in our DFT code, 5 runs (84 to 180 atoms): 50 to 656 s each on 16 vCPUs (AMD EPYC).", "r²SCAN+rVV10 single point of a slab in our DFT code, 2 runs (180 atoms): 283 to 709 s each on 60 vCPUs (AMD EPYC, Intel Xeon).", "r²SCAN+rVV10 single point of a slab in our DFT code, 3 runs (84 to 96 atoms): 73 to 85 s each on 16 vCPUs (AMD EPYC, Intel Xeon)."]}